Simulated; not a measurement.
{"formula": "YNi4Pt8", "space_group": "I4/mmm", "property": "relaxed structure and formation energy", "method": {"name": "r²SCAN", "program": "our DFT code", "known_error": "On magnetic metals in our tests, it missed measured formation enthalpies by 0.08 eV per atom and volumes by 2% on average. Its competing phases and elements may have used any of our builds. Put on one zero, their energies agreed within 0.13 meV per atom in nine of ten, but about one magnetic run in fifty ended in another state."}, "notes": ["A learned potential took the relaxation's first steps, and DFT finished it. No distortion of lower symmetry was looked for, except any that an order of spins or orbitals brings, so the crystal may be unstable against one.", "The values with spin–orbit coupling rest on a further run, with no atom moved and the spins started along c. All the others leave it out. In our tests on six compounds, our DFT code and VASP differed by 0.01 eV per atom on average in the coupling's effect on the formation energy.", "The hull is built from a list of measured and predicted phases of these elements, in the same method. Most of those were relaxed by a learned potential and then loosely by DFT, which in a few left the potential's cell as it was.", "In our tests the cohesive energies of 22 transition metals missed by 0.4 eV per atom on average, and a compound carries its elements' errors in proportion.", "The states at the Fermi level are averaged over about 0.1 eV.", "A label such as Pt1 counts that element's sites, in the structure's order.", "The formation energy is relative to hcp Y (ferromagnetic in r²SCAN, unlike the real metal; the moments lower that metal by about 40 meV per Y atom), ferromagnetic fcc Ni and fcc Pt.", "Our list of phases has no other structure of this formula, so none was compared.", "r²SCAN can give a metal moments that are too large, or that the real one lacks, and can choose the wrong order."], "structure": {"cell": {"a": 8.755, "c": 5.057}, "sites": [["Y", "2a", 0, 0, 0], ["Ni", "8f", 0.25, 0.25, 0.25], ["Pt", "8i", 0.3407, 0, 0], ["Pt", "8j", 0.2793, 0.5, 0]], "relaxed_in": "r²SCAN", "before_relaxation": {"source": "a calculated one from the Alexandria database", "space_group": "I4/mmm", "cell": {"a": 8.835, "c": 5.079}, "sites": [["Y", "2a", 0, 0, 0], ["Ni", "8f", 0.25, 0.25, 0.25], ["Pt", "8i", 0.3415, 0, 0], ["Pt", "8j", 0.2803, 0.5, 0]]}}, "values": {"formation_energy_eV_per_atom": -0.362, "energy_above_hull_meV_per_atom": 53, "cohesive_energy_eV_per_atom": 5.61, "band_gap_eV": 0.0, "states_at_fermi_level_per_eV_per_atom": 0.91, "unenhanced_sommerfeld_coefficient_mJ_per_K2_per_mol_of_atoms": 2.14, "density_g_per_cm3": 16.15, "volume_Å3_per_atom": 14.91, "magnetic_order": "ferromagnetic", "kind_of_order_is_decided_in_this_method": true, "net_moment_μB_per_formula_unit": 5.6, "formation_energy_with_spin_orbit_eV_per_atom": -0.347, "band_gap_with_spin_orbit_eV": 0.0, "states_at_fermi_level_with_spin_orbit_per_eV_per_atom": 0.99, "dimensions_of_bonding": 3, "is_polar": false, "nearest_neighbours_Å": {"Ni–Ni": 2.53, "Ni–Pt": 2.54, "Y–Pt": 2.98}, "neighbours": {"Y": "12 Pt (4 at 2.98 and 8 at 3.18 Å) and 8 Ni at 3.34 Å", "Ni": "2 Ni at 2.53 Å, 8 Pt (4 at 2.54 and 4 at 2.65 Å) and 2 Y at 3.34 Å [icosahedron]", "Pt1": "4 Ni at 2.65 Å, 9 Pt (5 at 2.74 to 2.81 and 4 at 3.21 Å) and 1 Y at 2.98 Å", "Pt2": "4 Ni at 2.54 Å, 6 Pt (2 at 2.73, 2 at 2.74 and 2 at 2.81 Å) and 2 Y at 3.18 Å [distorted icosahedron]"}, "lowest_mixture_of_other_formulas": [{"formula": "NiPt", "space_group": "P4/mmm", "share_of_atoms": 0.462, "formation_energy_eV_per_atom": -0.132, "structure_is_from": "the Materials Project"}, {"formula": "YPt3", "space_group": "Pm-3m", "share_of_atoms": 0.308, "formation_energy_eV_per_atom": -1.057, "structure_is_from": "the Materials Project"}, {"formula": "NiPt2", "space_group": "I4/mmm", "share_of_atoms": 0.231, "formation_energy_eV_per_atom": -0.125, "structure_is_from": "Alexandria"}], "energy_above_that_mixture_meV_per_atom": 53}, "run_times": {"relaxation_and_ground_state": ["The learned potential PET-OMat, first guess at the structure, which DFT may not use (13 atoms): 10 s on 4 vCPUs (AMD EPYC).", "Our DFT code, r²SCAN single point, 3 runs (13 atoms): from 9 s (256 k-points, light settings) to 22 s (45 k-points, spin-polarised) on 4 vCPUs (AMD EPYC), summing to 50 s.", "Our DFT code, r²SCAN single point, 13 runs (spin-polarised): from 9 s (13 atoms, 500 k-points) to 3.7 min (52 atoms, 160 k-points) on 16 vCPUs, summing to 13 min.", "Our DFT code, r²SCAN relaxation, 4 runs (spin-polarised): from 12 s (13 atoms, 180 k-points, 5 steps) to 89 s (52 atoms, 60 k-points, 4 steps) on 16 vCPUs (AMD EPYC), summing to 2.6 min.", "Our DFT code, r²SCAN single point with band energies (13 atoms, 640 k-points, bands at 140 k-points, spin-polarised): 18 s on 16 vCPUs (AMD EPYC).", "Our DFT code, r²SCAN single point with density of states (13 atoms, 6×6×6 k-mesh, 12×12×12 k-mesh for the density of states, spin-polarised): 34 s on 16 vCPUs (AMD EPYC).", "Our DFT code, r²SCAN+SOC single point with density of states (13 atoms, 6×6×6 k-mesh, 12×12×12 k-mesh for the density of states): 75 s on 16 vCPUs (AMD EPYC).", "Together these used 4.9 vCPU-hours."]}}